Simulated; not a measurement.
{"formula": "Ba2PbYCu3O7", "space_group": "Cm", "property": "effective masses", "method": {"name": "r²SCAN without spin–orbit coupling or phonons, as the bare bands' conductivity masses, averaged over each edge's carriers at 300 K", "program": "The DFT code and BoltzTraP2 26.3.1", "known_error": "Our tests don't cover masses that fail their checks, or that are from a gap under 0.1 eV."}, "notes": ["Carrier masses, by BoltzTraP2 on the DFT code's bands in r²SCAN without spin–orbit coupling, whose gap is 0.09 eV. They are averaged over the carriers in all of a band edge's valleys at 300 K, with one relaxation time. The figures in these notes are only a guide, and aren't given as values.", "Values are capped at 50 mₑ. A heavier mass is only rough, and the interpolation's noise can make it far too light.", "The remaining notes are on the crystal's structure and ground state.", "r²SCAN can choose the wrong magnetic order, or give one to a crystal that really has none."], "caution": "Some of these results are doubtful; see the notes after them.", "values": {"electron_mass_mₑ": null, "hole_mass_mₑ": null}, "structure": {"cell": {"a": 28.349, "b": 3.844, "c": 3.861, "beta": 97.3}, "sites": [["Ba", "2a", 0, 0, 0], ["Ba", "2a", 0.2599, 0, 0.2423], ["Pb", "2a", 0.4021, 0, 0.3807], ["Y", "2a", 0.1304, 0, 0.1201], ["Cu", "2a", 0.5736, 0, 0.5674], ["Cu", "2a", 0.6878, 0, 0.6737], ["Cu", "2a", 0.8414, 0, 0.8504], ["O", "2a", 0.0797, 0, 0.5728], ["O", "2a", 0.1816, 0, 0.668], ["O", "2a", 0.4793, 0, 0.4823], ["O", "2a", 0.5796, 0, 0.0729], ["O", "2a", 0.6817, 0, 0.1679], ["O", "2a", 0.778, 0, 0.7474], ["O", "2a", 0.9057, 0, -0.0093]], "relaxed_in": "r²SCAN", "starting_structure": "a calculated one from the Materials Project"}, "ground_state": {"method": "r²SCAN", "program": "dft", "energy_above_hull_meV_per_atom": 0, "magnetic_order": "antiferromagnetic"}, "notes_on_the_results": {"notes": ["Electrons: 0.50 mₑ along b, 0.52 along c and 5200 normal to the bc plane, with a harmonic mean of 0.76. Their density-of-states mass, with all bands and valleys, is 1.32 mₑ. At the edge's own wavevector, the next band of its spin lies 0.44 eV higher. Among the states within 0.1 eV of the edge, that vertical distance falls to about 0.41 eV.", "Holes: 1.40 mₑ along c, 1.58 along b and 41.0 normal to the bc plane, with a harmonic mean of 2.19. Their density-of-states mass, with all bands and valleys, is 3.53 mₑ. At the edge's own wavevector, the next band of its spin lies 0.12 eV lower. Among the states within 0.1 eV of the edge, that vertical distance falls to about 0.03 eV.", "The magnetic cell is twice as large as the crystal's primitive cell. That folds the bands, so the next band can be the same one, brought from another wavevector.", "With a gap under 0.1 eV the masses are unsure, since a slight error in the levels could close it, or change a light mass greatly.", "The remaining notes are on the crystal's structure and ground state.", "The ground state's band edges weren't searched for again with spin–orbit coupling, so its gap with that may be too wide.", "Without a U, the gap in r²SCAN of a compound with moments on an open d shell can be several times too narrow."]}, "run_times": {"this_property": ["r²SCAN single point with band energies, 6 runs (28 atoms, 243 k-points, spin-polarised): from 2.9 min (bands at 268 k-points) to 11 min (bands at 320 k-points) on 16 vCPUs, summing to 38 min.", "BoltzTraP2, band interpolation and Boltzmann transport (28 atoms, 16 bands, 614 irreducible k-points): 11 s on 4 vCPUs (Intel Xeon).", "Together these used 10 vCPU-hours."]}}